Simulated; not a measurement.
{"formula": "FeRu5Ga6", "space_group": "Immm", "property": "altermagnetism and spin splitting", "method": {"name": "r²SCAN", "program": "dft", "known_error": "Its classing of a given order agreed with a second analysis for all 137 antiferromagnets in our tests, so it is as sure as the calculated order and structure."}, "notes": ["These values belong to the calculated collinear order, which may well not be the real one, and another order would have others.", "The remaining notes are on the crystal's structure and ground state.", "r²SCAN puts the magnetic metals Cr, Fe and Co too low in energy beside many of their compounds, so one that has been made can seem unstable, most of all where that element is among its competing phases.", "r²SCAN can give a metal moments that are too large, or that the real one lacks, and can choose the wrong order."], "caution": "The crystal's structure or ground state is in some doubt; see the notes after the results.", "structure": {"cell": {"a": 4.208, "b": 6.096, "c": 12.669}, "sites": [["Fe", "2a", 0, 0, 0], ["Ru", "2d", 0.5, 0, 0.5], ["Ru", "4i", 0, 0, 0.3294], ["Ru", "4j", 0.5, 0, 0.1502], ["Ga", "4h", 0, 0.2292, 0.5], ["Ga", "8l", 0, 0.2598, 0.1719]], "relaxed_in": "r²SCAN", "starting_structure": "a calculated one from the Alexandria database"}, "values": {"is_altermagnet": false, "largest_spin_moment_within_a_sphere_μB": 3.04}, "ground_state": {"method": "r²SCAN", "program": "dft", "energy_above_hull_meV_per_atom": 32, "magnetic_order": "antiferromagnetic", "kind_of_order_is_decided_in_this_method": false}, "notes_on_the_results": {"notes": ["In the calculated order, spins are parallel out to 6.10 Å, and opposed in all of the Fe–Fe pairs at 7.34 Å and in none at 7.41 Å. The real crystal's pattern can be another.", "It isn't an altermagnet, since a translation takes one spin's atoms to the other's, which makes the two spins' bands the same at every k-point. None of the orders that were searched is one.", "The remaining notes are on the crystal's structure and ground state.", "The magnetic order is undecided, since the lowest states are too close to rank with confidence."]}}